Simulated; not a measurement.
{"material": "amorphous HfO₂", "defect": "Fe in place of Hf", "method": "These results are calculated by density functional theory, in the hybrid HSE06 unless a key names another functional. The film is modelled by 6 periodic cells, with no surface, which were chosen from 12 for a low energy and a wide gap. First the learned potential PET-MAD-S 1.6 quenched them from the melt at about 70 K/ps, with springs to keep hot anions from pairing. r²SCAN then aged each by keeping whichever of over 100 local disturbances lowered it, and r²SCAN+rVV10 relaxed it to zero stress. Plain r²SCAN then relaxed its atoms once more. Each site is a random Hf atom of a cell. The film only relaxes about the defect, and isn't melted or annealed with it, so an impurity that was there during growth may be bonded otherwise. Our plane-wave PAW DFT code relaxed each charge at fixed volume and spin, first in r²SCAN (500 eV) from distorted starts and from the neighbouring charges' structures, and then in HSE06 (450 eV) from the best of those, and at some sites also from the bond that two holes make in the cell with nothing added, at Γ. Spin–orbit coupling and zero-point motion are left out. Charged cells have Kumagai and Oba's correction, and vertical levels that of Gake et al., both in our own code, with the film's dielectric constants from perturbation theory in r²SCAN, at Γ in one to three of its cells. A carrier that is trapped away from the defect gets a point charge of its own, even in a neutral cell. Where such a neutral has one pair and no spin, the defect's point charge is shifted by the dipole of the ions' moves. With a distant carrier the correction is rough, and can be off by more than the error stated below.", "known_error": "In our tests, mostly on vacancies, H and main-group guests in oxides and nitrides, a site's thermodynamic level in HSE06 moved by 0.05 eV in VASP at the same structures (root mean square), by 0.2 in a cell four times as large, and by 0.2 with 60% more starts, which moved a mean of six sites by 0.1. Most hardly moved, and a few by 1 eV or more. Those starts moved HSE06's vertical levels by 0.4 eV, and formation energies in both HSE06 and r²SCAN by 0.2, apart from two sites in Si₃N₄. Where we compared them, HSE06's gaps of such cells lay from about 1.5 eV under measured ones (SiO₂ and AlN) to about 1 over (Nb₂O₅), so whether a level near an edge is in a real film's gap isn't settled.", "check_against_measurements": "In HSE06, eleven vertical levels in amorphous oxides were 0.9 eV from measured absorption, photoemission and detrapping energies (root mean square), which misses our bar of 0.6, though an absorption also has the attraction that these leave out. The error in a change was 1.2 eV, against 2.1 for predicting none. HSE06's thermodynamic levels in two silicate glasses failed against redox potentials in melts: under 80% of pairs were in order, and changes were worse than predicting none. A melt compensates each charge and these cells don't, and the errors follow the defect's charge, by about 1 eV for each unit.", "definitions": "A level is the Fermi level at which two relaxed charges are equal in energy, whatever barrier lies between them. A vertical level keeps the atoms of its first charge, and has no attraction between electron and hole. Each method's edges are its own highest filled and lowest empty levels of the same cell with nothing added. They can be tail states, and they and the film's own traps can lie on the miscoordinated atoms that a fast quench leaves. U is the level at which a charge gains an electron less that at which it loses one. It is given only at sites where every carrier is on or beside the defect, and the spin on the Fe changes in both steps with no bond between anions made or broken, so its mean needn't be the difference of the mean levels. A carrier counts as spread if under about half of it lies in a sphere of 15 atoms' volume. So small a cell can't hold a shallow, hydrogen-like state. A state with no unpaired electron is spin-restricted. Each method has its own state of each charge, which is the lowest that it found before any correction, except that one with a spread carrier has to be 0.7 eV lower to count, and one with a carrier trapped elsewhere 0.5 eV. Charges that weren't tried can be lower, as the film itself can trap further carriers. A bond is any contact within 0.45 Å of the covalent radii's sum that no third atom bridges at over 80°. But two cations, or two anions, that have two N or O neighbours in common count as bonded only if they share a filled orbital near the gap. Formation energies have the Fermi level at the method's own valence edge, and exchange atoms with bcc Fe and hcp Hf. They leave out what the glass itself gained, where undoing the defect shows a gain. If the Fe held all the change, its formal valence would be the charge plus 4.", "charges_tried": ["+1", "0", "−1", "−2", "−3"], "sites": 6, "levels": [{"charges": "+1/0", "above_valence_edge_in_hse06_ev": null, "below_conduction_edge_in_hse06_ev": null, "above_valence_edge_by_site_in_hse06_ev": [2.73, null, 0.75, null, null, 1.97], "above_valence_edge_where_all_carriers_are_on_or_beside_the_defect_in_hse06_ev": null, "above_valence_edge_in_r2scan_ev": null, "notes_on_hse06": ["At 3 of the 6 sites there is no value, as at charge +1 two holes may do better in the bond that they make in the cell with nothing added, which the search didn't settle.", "At 1 of the 6 sites the spin changes on the atoms beside the Fe, and hardly on the Fe itself.", "At 1 of the 6 sites a carrier lies mainly on the film's atoms beyond the defect's first neighbours at charge +1, in a trap that the film has anyway or that the defect made."]}, {"charges": "0/−1", "above_valence_edge_in_hse06_ev": {"mean": 1.29, "standard_deviation": 0.21, "sites": 6}, "below_conduction_edge_in_hse06_ev": {"mean": 4.32, "standard_deviation": 0.2, "sites": 6}, "above_valence_edge_by_site_in_hse06_ev": [1.37, 1.18, 1.64, 1.35, 1.08, 1.13], "above_valence_edge_in_r2scan_ev": {"mean": 1.07, "standard_deviation": 0.26, "sites": 6}, "notes_on_hse06": ["At 1 of the 6 sites the spin changes on the atoms beside the Fe, and hardly on the Fe itself."]}, {"charges": "−1/−2", "above_valence_edge_in_hse06_ev": {"mean": 3.43, "standard_deviation": 0.26, "sites": 6}, "below_conduction_edge_in_hse06_ev": {"mean": 2.18, "standard_deviation": 0.2, "sites": 6}, "above_valence_edge_by_site_in_hse06_ev": [3.24, 3.12, 3.63, 3.64, 3.71, 3.24], "above_valence_edge_in_r2scan_ev": {"mean": 2.95, "standard_deviation": 0.25, "sites": 6}}, {"charges": "−2/−3", "above_valence_edge_in_hse06_ev": {"mean": 5.54, "standard_deviation": 0.36, "sites": 6}, "below_conduction_edge_in_hse06_ev": {"mean": 0.08, "standard_deviation": 0.29, "sites": 6}, "above_valence_edge_by_site_in_hse06_ev": [5.76, 5.15, 5.8, 5.56, 5.91, 5.05], "above_valence_edge_where_all_carriers_are_on_or_beside_the_defect_in_hse06_ev": {"mean": 5.64, "standard_deviation": 0.3, "sites": 5}, "above_valence_edge_in_r2scan_ev": {"mean": 4.51, "standard_deviation": 0.21, "sites": 6}, "notes_on_hse06": ["At 4 of the 6 sites it lies above the conduction edge, so charge −3 is at best metastable.", "At 1 of the 6 sites a carrier lies mainly on the film's atoms beyond the defect's first neighbours at charge −3, in a trap that the film has anyway or that the defect made."]}, {"charges": "+1/−1", "above_valence_edge_in_hse06_ev": null, "below_conduction_edge_in_hse06_ev": null, "above_valence_edge_by_site_in_hse06_ev": [2.05, null, 1.19, null, null, 1.55], "above_valence_edge_where_all_carriers_are_on_or_beside_the_defect_in_hse06_ev": null, "above_valence_edge_in_r2scan_ev": null, "notes_on_hse06": ["At 3 of the 6 sites there is no value, as at charge +1 two holes may do better in the bond that they make in the cell with nothing added, which the search didn't settle.", "At 1 of the 6 sites a carrier lies mainly on the film's atoms beyond the defect's first neighbours at charge +1, in a trap that the film has anyway or that the defect made."]}], "vertical_levels": [{"from_charge": "+1", "to_charge": "0", "above_valence_edge_in_hse06_ev": null, "below_conduction_edge_in_hse06_ev": null, "above_valence_edge_by_site_in_hse06_ev": [3.98, null, 1.88, null, null, null], "notes_on_hse06": ["At 4 of the 6 sites there is no value, as a carrier lay away from the defect, the orbital nearest the gap wasn't the defect's, the changed state wasn't found on it, a calculation failed, or a relaxed state is in doubt. Any mean leaves such sites out."]}, {"from_charge": "0", "to_charge": "+1", "above_valence_edge_in_hse06_ev": {"mean": -0.1, "sites": 1}, "below_conduction_edge_in_hse06_ev": {"mean": 5.86, "sites": 1}, "above_valence_edge_by_site_in_hse06_ev": [null, null, -0.1, null, null, null], "notes_on_hse06": ["At 5 of the 6 sites there is no value, as a carrier lay away from the defect, the orbital nearest the gap wasn't the defect's, the changed state wasn't found on it, a calculation failed, or a relaxed state is in doubt. Any mean leaves such sites out.", "At 1 of the 6 sites it lies within the valence band."]}, {"from_charge": "0", "to_charge": "−1", "above_valence_edge_in_hse06_ev": {"mean": 2.84, "standard_deviation": 0.34, "sites": 6}, "below_conduction_edge_in_hse06_ev": {"mean": 2.78, "standard_deviation": 0.32, "sites": 6}, "above_valence_edge_by_site_in_hse06_ev": [3.25, 2.44, 3.04, 3.12, 2.59, 2.58]}, {"from_charge": "−1", "to_charge": "0", "above_valence_edge_in_hse06_ev": {"mean": 0.16, "standard_deviation": 0.2, "sites": 5}, "below_conduction_edge_in_hse06_ev": {"mean": 5.46, "standard_deviation": 0.17, "sites": 5}, "above_valence_edge_by_site_in_hse06_ev": [0.03, 0.13, 0.51, 0.04, 0.09, null], "notes_on_hse06": ["At 1 of the 6 sites there is no value, as a carrier lay away from the defect, the orbital nearest the gap wasn't the defect's, the changed state wasn't found on it, or a calculation failed. Any mean leaves such sites out."]}, {"from_charge": "−1", "to_charge": "−2", "above_valence_edge_in_hse06_ev": {"mean": 4.5, "standard_deviation": 0.22, "sites": 6}, "below_conduction_edge_in_hse06_ev": {"mean": 1.12, "standard_deviation": 0.18, "sites": 6}, "above_valence_edge_by_site_in_hse06_ev": [4.21, 4.31, 4.73, 4.63, 4.7, 4.4]}, {"from_charge": "−2", "to_charge": "−1", "above_valence_edge_in_hse06_ev": {"mean": 2.37, "standard_deviation": 0.3, "sites": 6}, "below_conduction_edge_in_hse06_ev": {"mean": 3.25, "standard_deviation": 0.24, "sites": 6}, "above_valence_edge_by_site_in_hse06_ev": [2.29, 2.0, 2.56, 2.61, 2.7, 2.05]}, {"from_charge": "−3", "to_charge": "−2", "above_valence_edge_in_hse06_ev": {"mean": 4.29, "standard_deviation": 0.32, "sites": 4}, "below_conduction_edge_in_hse06_ev": {"mean": 1.34, "standard_deviation": 0.23, "sites": 4}, "above_valence_edge_by_site_in_hse06_ev": [4.0, 4.06, 4.67, null, 4.43, null], "notes_on_hse06": ["At 2 of the 6 sites there is no value, as a carrier lay away from the defect, the orbital nearest the gap wasn't the defect's, the changed state wasn't found on it, or a calculation failed. Any mean leaves such sites out."]}], "u_by_charge_in_hse06_ev": {"0": {"mean": 0.9, "sites": 1}, "−1": {"mean": 2.19, "standard_deviation": 0.28, "sites": 5}, "−2": {"mean": 2.17, "standard_deviation": 0.23, "sites": 5}}, "states_in_hse06": [{"charge": "+1", "sites_by_where_its_carriers_lie": null, "sites_where_it_is_the_lowest_of_the_charges_tried_somewhere_in_the_gap": 3, "sites_where_the_lowest_charge_is_unknown_as_one_has_no_energy": 3, "sites_by_unpaired_electrons": null, "sites_by_element_with_most_spin": null, "sites_with_a_new_bond_between_anions": null, "spin_on_the_added_Fe_where_the_state_has_unpaired_electrons": null, "bonds_of_the_added_Fe": null, "formation_energy_in_r2scan_ev": null}, {"charge": "0", "sites_by_where_its_carriers_lie": {"on or beside the defect": 6}, "sites_where_it_is_the_lowest_of_the_charges_tried_somewhere_in_the_gap": 1, "sites_where_the_lowest_charge_is_unknown_as_one_has_no_energy": 3, "sites_by_unpaired_electrons": {"4": 6}, "sites_by_element_with_most_spin": {"Fe": 6}, "spin_on_the_added_Fe_where_the_state_has_unpaired_electrons": {"mean": 3.62, "standard_deviation": 0.32, "sites": 6}, "bonds_of_the_added_Fe": {"O": {"mean_number": 5.3, "mean_length_angstrom": 1.93}}, "formation_energy_in_r2scan_ev": {"mean": 7.71, "standard_deviation": 0.43, "sites": 6}}, {"charge": "−1", "sites_by_where_its_carriers_lie": {"on or beside the defect": 6}, "sites_where_it_is_the_lowest_of_the_charges_tried_somewhere_in_the_gap": 3, "sites_where_the_lowest_charge_is_unknown_as_one_has_no_energy": 3, "sites_by_unpaired_electrons": {"5": 6}, "sites_by_element_with_most_spin": {"Fe": 6}, "spin_on_the_added_Fe_where_the_state_has_unpaired_electrons": {"mean": 4.26, "standard_deviation": 0.01, "sites": 6}, "bonds_of_the_added_Fe": {"O": {"mean_number": 5.5, "mean_length_angstrom": 2.04}}, "formation_energy_in_r2scan_ev": {"mean": 8.78, "standard_deviation": 0.17, "sites": 6}}, {"charge": "−2", "sites_by_where_its_carriers_lie": {"on or beside the defect": 6}, "sites_where_it_is_the_lowest_of_the_charges_tried_somewhere_in_the_gap": 3, "sites_where_the_lowest_charge_is_unknown_as_one_has_no_energy": 3, "sites_by_unpaired_electrons": {"4": 6}, "sites_by_element_with_most_spin": {"Fe": 6}, "spin_on_the_added_Fe_where_the_state_has_unpaired_electrons": {"mean": 3.69, "standard_deviation": 0.02, "sites": 6}, "bonds_of_the_added_Fe": {"O": {"mean_number": 5.0, "mean_length_angstrom": 2.12}}, "formation_energy_in_r2scan_ev": {"mean": 11.74, "standard_deviation": 0.25, "sites": 6}}, {"charge": "−3", "sites_by_where_its_carriers_lie": {"on or beside the defect": 5, "some trapped elsewhere in the film": 1}, "sites_where_it_is_the_lowest_of_the_charges_tried_somewhere_in_the_gap": 1, "sites_where_the_lowest_charge_is_unknown_as_one_has_no_energy": 3, "sites_by_unpaired_electrons": {"3": 5, "5": 1}, "sites_by_element_with_most_spin": {"Fe": 6}, "the_guests_spin_and_bonds_are_of": "the 5 of these sites with no carrier elsewhere", "spin_on_the_added_Fe_where_the_state_has_unpaired_electrons": {"mean": 3.3, "standard_deviation": 0.09, "sites": 5}, "bonds_of_the_added_Fe": {"O": {"mean_number": 4.8, "mean_length_angstrom": 2.12}}, "formation_energy_in_r2scan_ev": {"mean": 16.25, "standard_deviation": 0.42, "sites": 6}}], "film": {"cells": 6, "atoms_in_a_cell": {"Hf": 36, "O": 72}, "atoms_of_all_its_cells_by_number_of_bonds_in_r2scan": {"Hf": {"5": 4, "6": 77, "7": 113, "8": 20, "9": 2}, "O": {"2": 9, "3": 265, "4": 152, "5": 6}}, "density_in_r2scan_rvv10_g_per_cm3": 9.64, "static_dielectric_constant_in_r2scan": 19.14, "electronic_dielectric_constant_in_r2scan": 4.52, "gap_in_hse06_ev": 5.62, "gap_in_r2scan_ev": 4.49, "cells_found_to_trap_one_hole_stably_with_nothing_added_in_hse06": "6 of 6", "level_of_that_hole_above_valence_edge_in_hse06_ev": {"mean": 1.0, "standard_deviation": 0.14, "sites": 6}, "cells_found_to_trap_one_electron_stably_with_nothing_added_in_hse06": "5 of 5", "level_of_that_electron_above_valence_edge_in_hse06_ev": {"mean": 5.04, "standard_deviation": 0.13, "sites": 5}}, "run_times": ["a batch of r²SCAN relaxations in our DFT code, 166 runs (108 atoms): 16 to 1,301 s each on 16 vCPUs (AMD EPYC).", "a batch of HSE06 relaxations in our DFT code, 53 runs (108 atoms): 60 to 3,027 s each on 16 vCPUs (AMD EPYC, Intel Xeon).", "a batch of HSE06 single points in our DFT code, 6 runs (108 atoms): 650 to 937 s each on 16 vCPUs (AMD EPYC).", "a further HSE06 relaxation in our DFT code, 4 runs (108 atoms): 236 to 1,042 s each on 16 vCPUs (Intel Xeon).", "a further r²SCAN relaxation in our DFT code, 4 runs (108 atoms): 38 to 81 s each on 16 vCPUs (Intel Xeon).", "a further HSE06 single point in our DFT code (108 atoms): 167 s on 16 vCPUs (Intel Xeon)."]}